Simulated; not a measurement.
{"formula": "NaFe3(PO4)3", "space_group": "C2/c", "property": "effective masses", "method": {"name": "r²SCAN+U without spin–orbit coupling or phonons, as the bare bands' conductivity masses, averaged over each edge's carriers at 300 K", "program": "The DFT code and BoltzTraP2 26.3.1"}, "notes": ["A carrier's mass is the harmonic mean over directions.", "The distance to the next band is the least at one k-point, among the states within 0.1 eV of the edge.", "The masses are averaged over magnetic domains.", "The moments are held in their order, which a real crystal may have lost at 300 K. Another order, even of nearly the same energy, can halve or double a heavy mass.", "Values are capped at 50 mₑ. A heavier mass is only rough, and the interpolation's noise can make it far too light.", "These masses can depend strongly on the U, and with the same U two codes differed by a quarter in one of our tests. Real carriers in such a crystal may hop as small polarons, which are left out.", "The remaining notes are on the crystal's structure and ground state.", "In our tests on oxides, the gap in r²SCAN with a U missed measured ones by 0.5 eV on average, and was about as often too wide as too narrow.", "r²SCAN+U can choose the wrong magnetic order, or give one to a crystal that really has none."], "caution": "Some of these results are doubtful; see the notes after them.", "values": {"electron_mass_mₑ": 21, "electron_masses_by_direction_mₑ": {"along b": 9.2, "along c": 33, "normal to the bc plane": "over 50"}, "electron_density_of_states_mass_mₑ": 16, "effective_density_of_conduction_states_at_300_K_per_cm3": 1.5e+21, "distance_to_the_next_conduction_band_of_its_spin_eV": 0.0, "hole_mass_mₑ": 17, "hole_masses_by_direction_mₑ": {"along b": 7.3, "along c": 25, "normal to the bc plane": "over 50"}, "hole_density_of_states_mass_mₑ": 13, "effective_density_of_valence_states_at_300_K_per_cm3": 1.1e+21, "distance_to_the_next_valence_band_of_its_spin_eV": 0.0}, "structure": {"cell": {"a": 11.592, "b": 12.354, "c": 6.477, "beta": 113.94}, "sites": [["Na", "4e", 0, 0.0008, 0.25], ["Fe", "4e", 0, 0.7152, 0.25], ["Fe", "8f", 0.2156, 0.1621, 0.6182], ["P", "4e", 0, 0.3125, 0.25], ["P", "8f", 0.2258, 0.1115, 0.1103], ["O", "8f", 0.0379, 0.2385, 0.4675], ["O", "8f", 0.1109, 0.3813, 0.2667], ["O", "8f", 0.1355, 0.3902, 0.851], ["O", "8f", 0.165, 0.0002, 0.1008], ["O", "8f", 0.1464, 0.1662, 0.8766], ["O", "8f", 0.2112, 0.1788, 0.2989]], "relaxed_in": "r²SCAN+U (U = 2.5 eV on Fe)", "starting_structure": "a measured one from the Crystallography Open Database"}, "ground_state": {"method": "r²SCAN+U", "program": "dft", "energy_above_hull_meV_per_atom": 36, "magnetic_order": "antiferromagnetic"}, "notes_on_the_results": {"notes": ["Electrons: 9.23 mₑ along b, 32.7 along c and 1300 normal to the bc plane, with a harmonic mean of 21.5. Their density-of-states mass, with all bands and valleys, is 15.6 mₑ. At the edge's own wavevector, the next band of its spin lies 0.08 eV higher. Among the states within 0.1 eV of the edge, that vertical distance falls to zero.", "Holes: 7.31 mₑ along b, 25.0 along c and 720 normal to the bc plane, with a harmonic mean of 16.8. Their density-of-states mass, with all bands and valleys, is 12.7 mₑ. At the edge's own wavevector, the next band of its spin lies 0.10 eV lower. Among the states within 0.1 eV of the edge, that vertical distance falls to zero.", "The gap of these bands, 0.62 eV, is well under HSE06's, 1.23, but HSE06 can overstate the gaps of such compounds, so either may be the nearer.", "The magnetic cell is twice as large as the crystal's primitive cell. That folds the bands, so the next band can be the same one, brought from another wavevector.", "The interpolation failed our checks on a uniform k-mesh of 75 points, so these masses are from one of 210, with any finer points near the band edges.", "The remaining notes are on the crystal's structure and ground state.", "An atom of Fe has a shortest bond of 1.94 Å, against 2.12 in the starting structure."], "on_the_method": {"known_error": "We have no test on magnets or on bands as narrow as its electrons' and holes', whose masses depend strongly on the functional and the U, and whose real carriers often hop as small polarons."}}, "run_times": {"this_property": ["r²SCAN+U single point with band energies, 17 runs (76 atoms, 48 k-points, spin-polarised): from 74 s (bands at 1 k-point) to 9.3 min (bands at 232 k-points) on 16 vCPUs (AMD EPYC), summing to 97 min.", "BoltzTraP2, band interpolation and Boltzmann transport, 2 runs (76 atoms, 20 bands): 5 s (52 irreducible k-points) and 15 s (1,193 irreducible k-points) on 4 vCPUs (AMD EPYC).", "Together these used 26 vCPU-hours."]}}